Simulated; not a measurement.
{"formula": "Sr2ZnP2", "space_group": "Cmc2_1", "property": "point defect", "of": {"defect": "Cr on Zn's site"}, "method": {"name": "r²SCAN+rVV10 supercell at one k-point, searched from several starting structures in PBEsol, corrected for its size, and set against HSE06's band edges", "program": "VASP 6.6.1, with our DFT code for the band edges and the permittivity, and pydefect 0.10.1 for the correction", "known_error": "Twenty-nine levels of Ti to Cu, nearly all in tetrahedral semiconductors, were 0.2 eV from measured ones on average, but both in gaps of over 3.5 eV were 0.8 too high; formation energies were 0.5 eV off for Schottky and Frenkel pairs, nearly all in halides, and a like calculation of neutral oxygen vacancies was 0.8 eV off."}, "notes": ["Charges from +4 to −4 were calculated, in a supercell of 50 atoms whose images lie 11.1 Å apart. There, at one mean-value k-point, away from Γ, VASP relaxed 52 defect structures with PBEsol, and then, with r²SCAN+rVV10, the best at each charge that the defect held. A relaxation stops, often at its first step in the second functional, once it is predicted to gain under 4 meV more in the first or 8 meV in the second, and that gain is counted. One that runs out of steps may have up to 50 meV left. The size correction (after Kumagai and Oba) uses a static permittivity of 14.3 to 18.2 by axis.", "The remaining notes are on the crystal's structure and ground state.", "The gap in r²SCAN+rVV10 is typically 20 to 30% too narrow, by our tests."], "caution": "Some of these results are doubtful; see the notes after them.", "values": {"host_band_gap_eV": 1.54, "stable_charges": [2, 1, 0, -1], "transition_levels": [{"charges": "+2/+1", "above_valence_band_eV": 0.09, "below_conduction_band_eV": 1.46}, {"charges": "+1/0", "above_valence_band_eV": 0.38, "below_conduction_band_eV": 1.17}, {"charges": "0/-1", "above_valence_band_eV": 0.76, "below_conduction_band_eV": 0.79}], "formation_energy_with_fermi_level_at_valence_band_top_eV": {"+3": 0.47, "+2": 0.01, "+1": 0.09, "0": 0.47, "-1": 1.22}, "formation_energy_with_fermi_level_in_mid_gap_eV": 0.45, "growth_for_these_energies": {"favours_the_defect": "most", "chemical_potentials_from_elements_at_0_K_eV": {"Cr": 0.0, "Zn": -0.41}, "in_equilibrium_with": ["elemental Cr", "solid Sr₅P₄ (structure by analogy)", "solid Cr₂P from the Materials Project"]}, "unpaired_electrons": {"+2": 2, "+1": 3, "0": 4, "-1": 5}, "capture_of_a_carrier": {"charge_before": 0, "captures": "electron", "zero_phonon_line_eV": 0.79, "relaxation_energy_eV": 0.3, "mean_phonon_energy_meV": 24, "huang_rhys_factor": 12.2, "classical_barrier_to_nonradiative_capture_eV": 0.21, "emission_peak_if_radiative_eV": 0.49, "emission_width_at_300_K_eV": 0.3}}, "structure": {"cell": {"a": 4.197, "b": 16.093, "c": 7.395}, "sites": [["Sr", "4a", 0, 0.0348, 0], ["Sr", "4a", 0, 0.2064, 0.3281], ["Zn", "4a", 0, 0.4054, 0.1412], ["P", "4a", 0, 0.165, 0.7215], ["P", "4a", 0, 0.4385, 0.7982]], "relaxed_in": "r²SCAN+rVV10", "starting_structure": "a calculated one from the Alexandria database"}, "ground_state": {"method": "r²SCAN+rVV10", "program": "our DFT code", "energy_above_hull_meV_per_atom": 0, "magnetic_order": "none"}, "notes_on_the_results": {"notes": ["Aligned by the mean electrostatic potential, HSE06's valence-band top lies 0.28 eV below r²SCAN+rVV10's, and its conduction-band bottom 0.13 eV above r²SCAN+rVV10's, whose gap is 1.13 eV with the supercell's settings. Unless it is said below, a deep level stays put while those edges move, so its depth changes by that edge's shift.", "At a charge of +2, with two unpaired electrons and 84% of the atoms' spin on one Cr, it has 4 P at 2.32 to 2.41 Å, where Zn had 4 P at 2.46 to 2.77 Å. At a charge of +1, with three unpaired electrons and 88% of the atoms' spin on one Cr, it has 4 P at 2.41 to 2.53 Å, where Zn had 4 P at 2.46 to 2.77 Å. At a charge of 0, with four unpaired electrons and 91% of the atoms' spin on one Cr, it has 4 P at 2.47 to 2.73 Å, where Zn had 4 P at 2.46 to 2.77 Å. At a charge of −1, with five unpaired electrons and 91% of the atoms' spin on one Cr, it has 4 P at 2.53 to 2.77 Å, where Zn had 4 P at 2.46 to 2.77 Å.", "At a charge of 0 the defect can capture an electron from the conduction-band bottom, which frees 0.79 eV. The atoms then move, by 2.5 amu^½ Å in mass-weighted distance, and give 0.30 eV to phonons, so the emission peaks at 0.49 eV. Of that relaxation, 0.12 eV is the correction for the cell's size, mostly for the ions' polarisation beyond it. The motion and its forces are only those within the cell. By the forces that set off that motion, the phonons' mean energy is 24 meV, and so the Huang–Rhys factor is 12. That makes the band 0.20 eV wide at half its height in the cold, and 0.30 eV at 300 K. The two states' parabolas cross 0.21 eV up, which is the classical barrier to capture without light. Any error in HSE06's gap passes into these energies. Stiff modes rule the phonons' mean energy, so the Huang–Rhys factor is a lower bound. This isn't the light of a transition within Cr's own d or f shells, which wasn't calculated. In our tests in GaN, this method's emission peaks were 0.15 to 0.9 eV too low.", "Where Cr has a partly filled d or f shell, its levels are less sure, since r²SCAN misplaces such a shell. That near the valence-band top, and at so high a charge, (+2/+1) may not lie in the gap at all, given the error of the correction for the cell's size.", "With the Fermi level at the valence-band top, the formation energy is 1.18 eV at a charge of +4, 4.64 eV at −2 and 10.11 eV at −4. By these runs those charges are never stable, and in a larger cell the defect may not keep them.", "With the Fermi level less than 0.32 eV below the conduction-band bottom its energy is below zero, so it would form until it had pushed the Fermi level back.", "At a charge of +3, where it isn't stable, the last carriers may be the band's own, which only so small a cell holds near the defect. The level (+2/+1) lies inside r²SCAN's own valence band, and would leave the gap if it moved with that edge to HSE06's. Only the nearest neighbours are listed, so longer bonds may be left out."]}, "run_times": {"this_property": ["Our DFT code, r²SCAN single point, 2 runs (10 atoms): 15 s (160 k-points) and 18 s (48 k-points) on 4 vCPUs (AMD EPYC).", "Our DFT code, r²SCAN single point with band energies, 2 runs (10 atoms, 48 k-points): 11 s (bands at 8 k-points) and 24 s (bands at 66 k-points) on 4 vCPUs (AMD EPYC).", "Our DFT code, HSE06 single point (10 atoms, 80 k-points): 48 s on 16 vCPUs (AMD EPYC).", "Our DFT code, r²SCAN single point with band energies (10 atoms, 80 k-points, bands at 4 k-points): 19 s on 4 vCPUs (Intel Xeon).", "Our DFT code, r²SCAN DFPT Γ-point phonons, permittivity and Born charges with their ground state (10 atoms, 120 k-points, 540-point k-mesh for the density and further k-points of its own for the field's response): 68 s on 16 vCPUs (AMD EPYC).", "pydefect, finite-size charge corrections, 58 runs: 1 to 4 s each on 4 vCPUs, summing to 2.4 min.", "Its runs, timed or not, include those on the perfect crystal, and any on an element, but not those behind its hull of competing phases."]}}